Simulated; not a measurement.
{"formula": "Sn3Bi3Sb", "space_group": "P-1", "property": "relaxed structure and formation energy", "method": {"name": "r²SCAN+rVV10", "program": "our DFT code"}, "notes": ["The hull is built from a list of measured and predicted phases of these elements, in the same method. Most of those were relaxed by a learned potential and then loosely by DFT, which in a few left the potential's cell as it was.", "Without spin–orbit coupling, which lowers free atoms of Tl, Pb, Bi and Po, the cohesive energy is too high.", "The states at the Fermi level are averaged over about 0.1 eV.", "A label such as Sn1 counts that element's sites, in the structure's order.", "Our list of phases has no other structure of this formula, so none was compared."], "caution": "Some of these results are doubtful; see the notes after them.", "structure": {"cell": {"a": 7.01, "b": 6.986, "c": 9.345, "alpha": 90.04, "beta": 107.01, "gamma": 101.52}, "sites": [["Sn", "2i", 0.0476, 0.0994, 0.288], ["Sn", "2i", 0.1575, 0.5247, 0.4176], ["Sn", "2i", 0.3779, 0.1841, 0.1364], ["Bi", "2i", 0.2534, 0.7556, 0.9972], ["Bi", "2i", 0.3135, 0.945, 0.5728], ["Bi", "2i", 0.4665, 0.3964, 0.7097], ["Sb", "2i", 0.1051, 0.3155, 0.8537]], "relaxed_in": "r²SCAN+rVV10", "before_relaxation": {"source": "a calculated one from the Alexandria database", "space_group": "P-1", "cell": {"a": 6.856, "b": 7.172, "c": 9.43, "alpha": 91.6, "beta": 103.92, "gamma": 101.82}, "sites": [["Sn", "2i", 0.0882, 0.0836, 0.331], ["Sn", "2i", 0.2045, 0.5106, 0.4603], ["Sn", "2i", 0.321, 0.1969, 0.0934], ["Bi", "2i", 0.228, 0.767, 0.9565], ["Bi", "2i", 0.3531, 0.9317, 0.6141], ["Bi", "2i", 0.4948, 0.383, 0.7473], ["Sb", "2i", 0.0593, 0.3301, 0.8179]]}}, "values": {"formation_energy_eV_per_atom": 0.063, "energy_above_hull_meV_per_atom": null, "cohesive_energy_eV_per_atom": 2.91, "band_gap_eV": 0.0, "states_at_fermi_level_per_eV_per_atom": 0.48, "unenhanced_sommerfeld_coefficient_mJ_per_K2_per_mol_of_atoms": 1.14, "density_g_per_cm3": 8.57, "volume_Å3_per_atom": 30.57, "magnetic_order": "none", "formation_energy_with_spin_orbit_eV_per_atom": 0.073, "band_gap_with_spin_orbit_eV": 0.0, "states_at_fermi_level_with_spin_orbit_per_eV_per_atom": 0.49, "dimensions_of_bonding": 3, "is_polar": false, "nearest_neighbours_Å": {"Sn–Sn": 3.01, "Sn–Sb": 3.03, "Sn–Bi": 3.1}, "neighbours": {"Sn1 and Sn2": "2 Sn at 3.01 to 3.07 Å, 1 Sb at 3.03 to 3.04 Å and 3 Bi at 3.10 to 3.20 Å", "Sn3": "1 Sn at 3.01 Å, 1 Sb at 3.04 Å and 4 Bi at 3.11 to 3.20 Å", "Bi1": "3 Sn (1 at 3.12, 1 at 3.14 and 1 at 3.19 Å), 2 Sb at 3.17 and 3.20 Å and 1 Bi at 3.19 Å", "Bi2": "4 Sn at 3.10 to 3.20 Å and 2 Bi at 3.25 Å", "Bi3": "3 Sn (1 at 3.11, 1 at 3.15 and 1 at 3.20 Å), 1 Sb at 3.16 Å and 2 Bi at 3.19 and 3.25 Å", "Sb": "3 Sn (1 at 3.03 and 2 at 3.04 Å) and 3 Bi (1 at 3.16, 1 at 3.17 and 1 at 3.20 Å)"}, "lowest_mixture_of_other_formulas": null, "energy_above_that_mixture_meV_per_atom": null}, "notes_on_the_results": {"notes": ["DFT reaches this structure both by itself and after a learned potential has taken the relaxation's first steps. No distortion of lower symmetry was looked for, except any that an order of spins or orbitals brings, so the crystal may be unstable against one.", "The values with spin–orbit coupling rest on a further run, with no atom moved. All the others leave it out. In our tests on six compounds, our DFT code and VASP differed by 0.01 eV per atom on average in the coupling's effect on the formation energy. The coupling's change in the states at the Fermi level is only rough, above all near a band's edge, since its tetrahedra aren't corrected for the bands' curvature.", "The crystal's relaxation moved far from the starting structure.", "The formation energy is relative to grey Sn, rhombohedral Bi and rhombohedral Sb.", "No moments survive from a start with parallel spins."], "on_the_method": {"known_error": "On compounds with a large volume per atom in our tests, it missed measured formation enthalpies by 0.06 eV per atom and volumes by 1.7% on average. Its competing phases and elements may have used any of our builds. Put on one zero, their energies agreed within 0.13 meV per atom in nine of ten, but about one magnetic run in fifty ended in another state."}}, "run_times": {"relaxation_and_ground_state": ["The learned potential PET-MAD, first guess at the structure, which DFT may not use (14 atoms): 14 s on 4 vCPUs (Intel Xeon).", "Our DFT code, r²SCAN+rVV10 single point, 5 runs (14 atoms): from 9 s (75 k-points, light settings) to 27 s (245 k-points) on 16 vCPUs (Intel Xeon), summing to 91 s.", "Our DFT code, r²SCAN+rVV10 relaxation, 3 runs (14 atoms): from 28 s (40 k-points, 7 steps) to 76 s (245 k-points, 5 steps) on 16 vCPUs (Intel Xeon), summing to 2.5 min.", "Our DFT code, r²SCAN+rVV10 single point with band energies (14 atoms, 120 k-points, bands at 319 k-points): 48 s on 16 vCPUs (Intel Xeon).", "Our DFT code, r²SCAN+rVV10 single point with density of states (14 atoms, 48 k-points, 384-point k-mesh for the density of states): 34 s on 16 vCPUs (Intel Xeon).", "Our DFT code, r²SCAN+rVV10+SOC single point with density of states (14 atoms, 48 k-points, 384-point k-mesh for the density of states): 2.1 min on 16 vCPUs (Intel Xeon).", "Together these used 2.0 vCPU-hours."]}}